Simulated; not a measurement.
{"formula": "CaRuAl4", "space_group": "Pmma", "property": "orbital make-up of the electronic states", "method": {"name": "r²SCAN, with Löwdin's projections of the states", "program": "our DFT code", "known_error": "In our tests on 61 crystals, our DFT code and VASP agreed within 0.05 eV on a centre and 1 point on a share nine times in ten, but another choice of orbitals often changes a share by 10 to 60% of itself, and typically moves a centre by 0.1 eV, or by 0.3 for an early metal's d and 0.7 for a metal's p."}, "notes": ["Our DFT code projects the states on free atoms' orbitals, made orthogonal by Löwdin's method, and our own script averages over energy, so counts and shares are approximate.", "A shell's centre is the mean energy of the middle 80% of its filled states, over all its element's atoms, and its marks are the means around their 10% and 90% points. Its count includes its share of the bonds, so a formally empty shell has one too.", "Energies are from the Fermi level, and states are counted down to −12 eV, or −17 for Al 3p. A shell may have gaps between its marks, so its centre is a mean and needn't be a level. Weight in a distant band can pull a mark far out, and the centre too.", "Densities of states are of both spins, and are converged to about 5%, except beside narrow peaks and in dips. Those at the Fermi level are averaged over about 0.1 eV, so beside a steep edge they take in its tail.", "The rest of the states lies in shells that aren't named, such as most elements' outer s, or in no orbital, as between the atoms. Most metals' empty p shells aren't projected on, so their neighbours' counts and shares take in part of that weight.", "The empty d shell of Ca is projected on for the shares, and not for the counts.", "The d shell of Ca is wide enough to take in part of the neighbours' states, so its weight at the Fermi level can be too high."], "structure": {"cell": {"a": 7.821, "b": 4.074, "c": 7.013}, "sites": [["Ca", "2e", 0.25, 0, 0.3814], ["Ru", "2e", 0.25, 0, 0.8088], ["Al", "2a", 0, 0, 0], ["Al", "2f", 0.25, 0.5, 0.0434], ["Al", "4j", 0.0683, 0.5, 0.7009]], "relaxed_in": "r²SCAN", "starting_structure": "a calculated one from the Alexandria database"}, "values": {"filled_shells": {"Ru 4d": {"electrons_per_atom": 7.8, "centre_eV": -2.44, "lower_mark_eV": -4.5, "upper_mark_eV": -0.7}, "Al 3p": {"electrons_per_atom": 2.2, "centre_eV": -3.01, "lower_mark_eV": -6.9, "upper_mark_eV": -0.4}}, "states_at_the_fermi_level_per_eV_per_atom": 0.47, "mean_states_per_eV_per_atom_in_ranges_from_the_fermi_level": {"−1.5 to 0 eV": 0.57, "−0.3 to 0 eV": 0.54, "0 to 0.3 eV": 0.41, "0 to 1.5 eV": 0.22}, "shares_at_the_fermi_level_percent": {"Al 3p": 54, "Ru 4d": 26, "Ca 3d": 11, "the rest": 9}, "states_at_the_fermi_level_per_eV_per_atom_of_its_element": {"Ca 3d": 0.32, "Ru 4d": 0.71, "Al 3p": 0.38}}, "ground_state": {"method": "r²SCAN", "program": "our DFT code", "energy_above_hull_meV_per_atom": 88, "magnetic_order": "none"}, "notes_on_the_results": {"notes": ["Within 1.5 eV of the Fermi level the density of states, per eV and atom and averaged over about 0.1 eV, is highest (0.74) at −0.55 eV. Within 1.5 eV of the Fermi level it is lowest (0.085) at +1.30 eV."]}, "run_times": {"this_property": ["Our DFT code, r²SCAN single point with density of states, 2 runs (12 atoms, 225 k-points, 1,440-point k-mesh for the density of states): 17 to 21 s each on 16 vCPUs (AMD EPYC).", "Of these, the runs added for the analysis of the shells (methods run: r²SCAN) used 5.6 vCPU-minutes.", "Of these, the runs added for the analysis of the Fermi level (methods run: r²SCAN) used 4.5 vCPU-minutes.", "A calculation may also rest on runs that weren't added for it."]}}